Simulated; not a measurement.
{"formula": "La2Pt3ZnGa4", "space_group": "P-4m2", "property": "electric field gradients and quadrupole couplings", "method": {"name": "r²SCAN", "program": "dft", "known_error": "In our tests on 74 crystals, 83 quadrupole couplings of various elements lay typically 10% from the measured ones, and within 25% four times in five, though small ones can be far off."}, "notes": ["Spin–orbit coupling is left out, which can move the gradients at and beside Pt. In our tests it moved some heavy elements' by next to nothing, and Bi's in Bi₂Se₃ by over half."], "caution": "Some of these results are doubtful; see the notes after them.", "values": {"sites": null}, "structure": {"cell": {"a": 4.332, "c": 10.443}, "sites": [["La", "2g", 0, 0.5, 0.2528], ["Pt", "1a", 0, 0, 0], ["Pt", "2g", 0, 0.5, 0.6289], ["Zn", "1b", 0.5, 0.5, 0], ["Ga", "1c", 0.5, 0.5, 0.5], ["Ga", "1d", 0, 0, 0.5], ["Ga", "2g", 0, 0.5, 0.8684]], "relaxed_in": "r²SCAN", "starting_structure": "a calculated one from the Alexandria database"}, "ground_state": {"method": "r²SCAN", "program": "dft", "energy_above_hull_meV_per_atom": 16, "magnetic_order": "none"}, "notes_on_the_results": {"notes": ["The gradients are for atoms at rest. Vzz is the tensor's principal value of largest size, in 10²¹ V/m², and η its asymmetry. A site's number counts its element's sites in the structure's order. None is given as a value, since a gradient at Pt didn't settle.", "The gradient at Pt1 didn't settle, since its Vzz of about −0.15 changes by 0.51 on a coarser mesh of k-points.", "At Pt2, Vzz = +3.05 at right angles to c and η = 0.58. A coarser mesh of k-points changes it by 10%.", "By Löwdin's projections, Pt2's d orbitals hold 8.98 electrons, and dxy + dx²−y² − (dxz + dyz)/2 − dz² is +0.01, with z along the axis of Vzz. These counts move charge from anions to cations, so they compare only between sites with like neighbours, and to about 0.03 electron. A positive imbalance makes Vzz more positive, but uneven p orbitals, which aren't counted, often outweigh it.", "Vzz at other sites: La +7.42, Zn −1.57, Ga1 −2.10, Ga2 −1.70, Ga3 +2.35.", "At another element's site that isn't called unsure, a coarser mesh of k-points may change the gradient by up to a quarter, or by 0.04 × 10²¹ V/m² where it is small."]}, "run_times": {"this_property": ["r²SCAN single point with electric field gradients (10 atoms, 1,960 k-points, 800 eV cutoff): 2.0 min on 16 vCPUs (AMD EPYC).", "r²SCAN single point with electric field gradients (10 atoms, 968 k-points, 800 eV cutoff): 3.1 min on 4 vCPUs (AMD EPYC).", "r²SCAN single point (10 atoms, 432 k-points): 45 s on 4 vCPUs (AMD EPYC).", "Together these used 47 vCPU-minutes."]}}